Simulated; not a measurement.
{"step": "Cu(iPr-amd)* + O* → Cu* + CH3CH(CH3)NC(CH3)(O)NCH(CH3)CH3*", "abbreviations": {"iPr-amd": "N,N'-diisopropylacetamidinate, C8H17N2"}, "face": "Cu(111)", "about": "Part of a network of reactions for the thermal atomic layer deposition of Cu on itself. The slab was cut from the crystal at rev-vdW-DF2's lattice (a = 3.608 Å), and is 6.2 Å thick, with its lowest 50% of atoms held. In rev-vdW-DF2's tests of this slab with Cl, CO and an adatom, a finer k-mesh than the energies' moved an energy of adsorption by up to 0.02 eV (1.4%), a wider cell (where the site was the same) by 0.03 eV (2.2%), and more held layers by 0.04 eV (3.0%), where the percentages are of those energies' mean size.", "method": "Plane-wave PAW DFT in our DFT code. rev-vdW-DF2 made the structures and vibrations, from starts that learned potentials proposed, and r²SCAN+rVV10, optB88-vdW and RPBE are single points on those structures. optB88-vdW is close kin to rev-vdW-DF2, so their agreement shows little, and RPBE has no dispersion, so it binds large fragments too weakly. A star marks what is adsorbed. Each fragment is alone in its cell on a clean face, where a film that grows is crowded and rough. Energies are electronic, with no zero-point energy unless they say so. The slab is Cu100, with its lowest 50 atoms held, in a cell of 1.41 nm² by 25 Å, with a dipole correction. Its k-mesh is 2×2 shifted for structures and 3×3 shifted for energies, which are extrapolated from a Gaussian smearing of 0.2 eV. Each energy had a search for lower electronic states. rev-vdW-DF2's also tested for a magnet, and the other methods have spin only where it found one. Wavenumbers are with the slab held still, so by the reduced mass the stretch of a bond to one of its atoms is too low, by up to about half where that atom is much the lighter. Reactants and products are each at their lowest found, and apart, from runs that aren't among those timed here. For a metal complex that any cycle doses, a whole silane, H2, O2, O3 and N2O, that is only among the forms in which it lands from the gas. Atoms count as bonded within 1.22 times the sum of their covalent radii plus 0.1 Å, and hollows of different stacking aren't told apart.", "search": "The learned potential PET-MAD began 64 scans, and refined the lowest, which it also tried at 24 other places. Another learned potential climbed from 32 copies of the lowest tops. DFT tried 4 of the lowest paths, and a lower one may exist. Moves between sites and conformers are taken to be faster than the step. One calculator jumped between all these structures, which is the likely cause of any warning on its trajectory's energy.", "known_errors": ["Against 15 barriers of small molecules on Ru, Rh, Ir and NiAl, derived from measurements (three are those of functionals that match molecular beams, one of them RPBE), the mean absolute error was 0.41 eV (46% of the mean size) in rev-vdW-DF2, 0.50 (55%) in r²SCAN+rVV10, 0.35 (39%) in optB88-vdW and 0.16 (18%) in RPBE. On average rev-vdW-DF2 put the 7 from the gas 0.56 eV (77%) too low, the 5 splittings on the surface 0.29 eV (31%) too low and the 3 recombinations 0.28 eV (22%) too high. In rev-vdW-DF2, 29 differences between them of over 0.2 eV (0.87 on average) were 58% off, and 86% had the right sign. So rev-vdW-DF2 missed our pass mark (0.2 eV and 25%, with differences under 50% off and 85% right in sign). RPBE met it. Trends between faces are barely tested. No measured case had a halogen, a precursor or a large ligand, or was on Mo or a silicide.", "In all 26 whole reactions that were checked against tabulated enthalpies (of metal halides, carbonyls and RuO₄), all four methods put the way from the gaseous precursor to the film too far uphill, by a mean 1.6 to 1.9 eV a molecule (47% to 57% of the mean size). Their spread doesn't show this error, and how it's shared among the steps is unknown.", "A random 162 steps were searched again on PET-MAD alone, about three times as hard and from another seed. In rev-vdW-DF2 its top was over 0.1 eV lower (about 14% of a typical barrier) in 24, and that much higher in 11. Only 10 of the lower ones were converged saddles that lead to the products, and those were at most 0.5 eV lower.", "As a test of the program alone, VASP made r²SCAN+rVV10 single points on the same structures for 1099 steps of smaller fragments without spin. Its barriers differed from our DFT code's by a mean 0.004 eV (0.6% of their mean size), and by at most 0.03."], "outcome": "The top is a saddle that was converged on DFT's forces, with a negative curvature along its mode. DFT relaxations from its two sides gave the structures before and after it. Those could stop at 0.05 eV/Å, so either may be a shelf and no true minimum.", "top_above_the_reactants_eV": {"rev-vdW-DF2": 1.64, "r²SCAN+rVV10": 1.72, "optB88-vdW": 1.66, "RPBE": 2.26, "range": "0.62 eV, 34% of their mean size (0.08 eV without RPBE)"}, "reaction_energy_eV": {"rev-vdW-DF2": 1.52, "r²SCAN+rVV10": 1.61, "optB88-vdW": 1.55, "RPBE": 1.98, "range": "0.46 eV, 28% of their mean size (0.09 eV without RPBE)", "signs": "agree"}, "rates": {"about": "By transition-state theory, at kT/h over the highest in free energy of the top and the two sides, with no tunnelling, diffusion or count of equivalent paths. Where two fragments meet, a constant is per site, and is to be multiplied by both coverages. The adsorbate's atoms vibrate harmonically on a rigid slab, with imaginary modes and those under 50 cm⁻¹ raised to that, which understates the entropy of what is loosely bound.", "°C": [200, 300, 400], "forward": {"rev-vdW-DF2_zero_point_change_to_the_top_eV": -0.06, "rev-vdW-DF2_prefactor_over_the_top_at_300_°C_per_s": "8.2e+11", "log10_rate_constant_per_s": {"rev-vdW-DF2": [-5.0, -2.0, 0.1], "r²SCAN+rVV10": [-5.8, -2.7, -0.5], "optB88-vdW": [-5.1, -2.1, 0.0], "RPBE": [-11.6, -7.4, -4.6], "range": [6.6, 5.4, 4.7], "range_without_RPBE": [0.8, 0.7, 0.6]}}, "backward": {"rev-vdW-DF2_zero_point_change_to_the_top_eV": -0.02, "rev-vdW-DF2_prefactor_over_the_top_at_300_°C_per_s": "4.5e+12", "log10_rate_constant_per_s": {"rev-vdW-DF2": [11.5, 11.7, 11.9], "r²SCAN+rVV10": [11.6, 11.8, 12.0], "optB88-vdW": [11.8, 11.9, 12.1], "RPBE": [9.9, 10.4, 10.8], "range": [1.9, 1.5, 1.3], "range_without_RPBE": [0.3, 0.2, 0.2]}}}, "in_rev-vdW-DF2": {"apart": {"Cu(iPr-amd)*": "Cu to 3 Cu; N to 1 Cu", "O*": "O to 3 Cu", "Cu*": "Cu to 3 Cu", "CH3CH(CH3)NC(CH3)(O)NCH(CH3)CH3*": "N to 1 Cu (×2); O to 2 Cu"}, "along_the_path": {"before": {"eV_against_the_top_on_the_structures_mesh": -1.64, "parting_Cu1–N18_Å": 2.01, "forming_C6–O29_Å": 3.86, "bonded": "Cu to 4 Cu; N to 1 Cu (×2); O to 3 Cu"}, "top": {"eV_against_the_top_on_the_structures_mesh": 0.0, "parting_Cu1–N18_Å": 4.03, "forming_C6–O29_Å": 1.68, "bonded": "Cu to 3 Cu; N to 2 Cu; N to 1 Cu; O to 3 Cu"}, "after": {"eV_against_the_top_on_the_structures_mesh": -0.04, "parting_Cu1–N18_Å": 4.0, "forming_C6–O29_Å": 1.48, "bonded": "Cu to 3 Cu; N to 2 Cu; N to 1 Cu; O to 2 Cu"}}, "at_the_top": {"bonds_to_the_slab_Å": {"Cu1–Cu(s)": [2.38, 2.38, 2.4], "N7–Cu(s)": [1.97, 2.12], "N18–Cu(s)": [2.06], "O29–Cu(s)": [1.93, 2.0, 2.06]}, "own_bonds_Å": {"C2–C6": 1.52, "C6–N7": 1.46, "N7–C8": 1.49, "C8–C10": 1.53, "C8–C14": 1.54, "C6–N18": 1.4, "N18–C19": 1.47, "C19–C21": 1.53, "C19–C25": 1.53, "C6–O29": 1.68}, "bader_charge_e": -1.32, "bader_charges_e": {"Cu1": 0.03, "C2": 0.04, "C6": 0.91, "N7": -0.98, "C8": 0.32, "C10": 0.02, "C14": 0.01, "N18": -1.01, "C19": 0.36, "C21": 0.0, "C25": 0.01, "O29": -0.96}, "work_function_eV": {"clean": 5.04, "with_it": 4.17}, "d_band_centre_of_the_bonded_atoms_when_clean_eV": -2.45, "largest_move_of_a_slab_atom_Å": 0.54, "wavenumbers_cm-1": "360i 47 59 80 81 87 101 118 124 148 155 180 183 214 232 235 240 253 272 298 316 324 364 373 392 409 446 481 500 527 603 662 757 789 847 886 889 893 915 920 950 996 1015 1078 1088 1090 1117 1133 1140 1150 1206 1270 1276 1310 1327 1332 1336 1347 1350 1359 1401 1412 1416 1419 1424 1428 1429 1437 1447 1458 2717 2831 2877 2903 2913 2934 2952 2959 2965 2984 2994 2998 3007 3007 3026 3039 3062", "structure_Å": "Cu1 0.00 0.00 1.85; C2 5.70 0.49 3.62; H3 5.10 0.15 4.48; H4 6.57 -0.15 3.51; H5 6.05 1.51 3.83; C6 4.90 0.47 2.32; N7 4.71 -0.85 1.73; C8 4.29 -1.96 2.63; H9 3.98 -2.76 1.91; C10 3.05 -1.63 3.47; H11 3.25 -0.88 4.24; H12 2.70 -2.55 3.97; H13 2.24 -1.25 2.82; C14 5.41 -2.61 3.47; H15 6.32 -2.71 2.87; H16 5.08 -3.61 3.77; H17 5.64 -2.05 4.38; N18 3.80 1.31 2.19; C19 3.59 2.33 3.23; H20 3.89 1.88 4.20; C21 4.43 3.60 3.04; H22 4.35 4.27 3.92; H23 5.49 3.37 2.87; H24 4.06 4.17 2.17; C25 2.11 2.68 3.36; H26 1.95 3.38 4.20; H27 1.50 1.78 3.52; H28 1.74 3.18 2.44; O29 6.13 0.97 1.28; Cu(s) -1.34 -0.75 0.01; Cu(s) 1.24 -0.77 -0.02; Cu(s) -0.01 1.49 0.00; Cu(s) 6.30 -0.85 0.33; Cu(s) 3.75 -0.81 0.00; Cu(s) 2.58 1.41 0.53; Cu(s) 4.99 1.65 -0.12; Cu(s) 7.67 1.51 0.12"}}, "notes": ["Whatever has over nine atoms other than H is in a wider cell than the rest. Each energy is taken against its own cell's clean slab."], "run_times": ["a search for a fragment's poses with the learned potential PET-MAD (128 atoms): 1,737 s on 16 vCPUs (AMD EPYC).", "a search for a step's saddles with the learned potential PET-MAD (129 atoms): 6,116 s on 16 vCPUs (Intel Xeon).", "rev-vdW-DF2 search for a saddle and its ends in our DFT code, with the learned potential PET-MAD choosing the steps, 2 runs (129 atoms): 1,478 to 11,394 s each on 16 vCPUs (AMD EPYC).", "rev-vdW-DF2 relaxation of a slab in our DFT code (100 atoms): 52 s on 16 vCPUs (AMD EPYC).", "rev-vdW-DF2 single point on a slab in our DFT code, with a search for lower electronic states, 3 runs (100 to 129 atoms): 39 to 1,108 s each on 16 vCPUs (AMD EPYC, Intel Xeon).", "r²SCAN+rVV10 single point on a slab in our DFT code, with a search for lower electronic states, 2 runs (100 to 129 atoms): 264 to 898 s each on 16 vCPUs (AMD EPYC, Intel Xeon).", "optB88-vdW single point on a slab in our DFT code, with a search for lower electronic states, 2 runs (100 to 129 atoms): 163 to 194 s each on 16 vCPUs (AMD EPYC, Intel Xeon).", "RPBE single point on a slab in our DFT code, with a search for lower electronic states, 2 runs (100 to 129 atoms): 118 to 173 s each on 16 vCPUs (Intel Xeon).", "searches for saddles and their ends with a learned potential, and not DFT (129 atoms): 28 s on one shared H100.", "rev-vdW-DF2 force constants of an adsorbate by finite differences in our DFT code, 5 runs (129 atoms): 1,130 to 2,637 s each on 16 vCPUs (AMD EPYC, Intel Xeon)."]}